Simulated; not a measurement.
{"formula": "C14H12BrNO", "space_group": "P-1", "property": "electric field gradients and quadrupole couplings", "method": {"name": "r²SCAN+rVV10", "program": "dft", "known_error": "In our tests on 74 crystals, 83 quadrupole couplings of various elements lay typically 10% from the measured ones, and within 25% four times in five, though small ones can be far off."}, "notes": ["The gradients are for atoms at rest. Vzz is the tensor's principal value of largest size. A coupling is the size of eQVzz/h, for the isotope's tabulated quadrupole moment Q (Stone, IAEA, INDC(NDS)-0833, 2021). A site's number counts its element's sites in the structure's order.", "Our tests had no ²H, and no ¹⁴N in a molecule. Where water or a CH₃, NH₃ or NH₄ group turns, a measured coupling is an average, and can be far smaller.", "The remaining notes are on the crystal's structure and ground state.", "In a crystal of molecules, the gap in r²SCAN+rVV10 was typically 35 to 45% narrower than by G₀W₀ in our tests."], "structure": {"cell": {"a": 5.601, "b": 7.244, "c": 14.146, "alpha": 99.37, "beta": 91.84, "gamma": 95.56}, "sites": [["C", "2i", 0.0021, 0.266, 0.0785], ["C", "2i", 0.0292, 0.7936, 0.3028], ["C", "2i", 0.0302, 0.7164, 0.7493], ["C", "2i", 0.0549, 0.2581, 0.9061], ["C", "2i", 0.0764, 0.8104, 0.4008], ["C", "2i", 0.101, 0.3171, 0.1731], ["C", "2i", 0.0999, 0.2511, 0.5409], ["C", "2i", 0.1963, 0.2848, 0.7379], ["C", "2i", 0.2357, 0.8195, 0.9351], ["C", "2i", 0.2533, 0.3099, 0.8422], ["C", "2i", 0.2636, 0.8032, 0.7647], ["C", "2i", 0.3248, 0.3283, 0.581], ["C", "2i", 0.3664, 0.855, 0.8568], ["C", "2i", 0.3727, 0.3443, 0.6788], ["H", "2i", -0.002, 0.1067, 0.8843], ["H", "2i", 0.0486, 0.3277, 0.3226], ["H", "2i", 0.1015, 0.6681, 0.1083], ["H", "2i", 0.0607, 0.2365, 0.4644], ["H", "2i", 0.169, 0.842, 0.2588], ["H", "2i", 0.2509, 0.8717, 0.4323], ["H", "2i", 0.2827, 0.3858, 0.1841], ["H", "2i", 0.306, 0.3692, 0.0179], ["H", "2i", 0.321, 0.8562, 1.0064], ["H", "2i", 0.4632, 0.375, 0.5359], ["H", "2i", 0.4526, 0.5968, 0.2894], ["H", "2i", 0.4506, 0.0795, 0.132], ["O", "2i", 0.4538, 0.3717, 0.8772], ["N", "2i", 0.139, 0.3009, 0.0042], ["Br", "2i", 0.4435, 0.8462, 0.657]], "relaxed_in": "r²SCAN+rVV10", "starting_structure": "a measured one from the Crystallography Open Database"}, "values": {"sites": {"C1": {"Vzz_1e21_V_per_m2": -2.71, "asymmetry": 0.75}, "C2": {"Vzz_1e21_V_per_m2": 3.25, "asymmetry": 0.11}, "C3": {"Vzz_1e21_V_per_m2": 2.63, "asymmetry": 0.2}, "C4": {"Vzz_1e21_V_per_m2": 2.27, "asymmetry": 0.1}, "C5": {"Vzz_1e21_V_per_m2": 2.99, "asymmetry": 0.08}, "C6": {"Vzz_1e21_V_per_m2": 1.89, "asymmetry": 0.28}, "C7": {"Vzz_1e21_V_per_m2": 3.45, "asymmetry": 0.1}, "C8": {"Vzz_1e21_V_per_m2": 2.22, "asymmetry": 0.5}, "C9": {"Vzz_1e21_V_per_m2": 1.56, "asymmetry": 0.2}, "C10": {"Vzz_1e21_V_per_m2": 5.0, "asymmetry": 0.18}, "C11": {"Vzz_1e21_V_per_m2": 3.53, "asymmetry": 0.71}, "C12": {"Vzz_1e21_V_per_m2": 2.95, "asymmetry": 0.12}, "C13": {"Vzz_1e21_V_per_m2": 2.55, "asymmetry": 0.16}, "C14": {"Vzz_1e21_V_per_m2": 3.41, "asymmetry": 0.08}, "H1": {"Vzz_1e21_V_per_m2": 2.56, "asymmetry": 0.07, "isotope": "2H", "quadrupole_coupling_size_MHz": 0.177, "highest_NQR_line_MHz": 0.136}, "H2": {"Vzz_1e21_V_per_m2": 2.92, "asymmetry": 0.07, "isotope": "2H", "quadrupole_coupling_size_MHz": 0.202, "highest_NQR_line_MHz": 0.155}, "H3": {"Vzz_1e21_V_per_m2": 2.55, "asymmetry": 0.07, "isotope": "2H", "quadrupole_coupling_size_MHz": 0.176, "highest_NQR_line_MHz": 0.135}, "H4": {"Vzz_1e21_V_per_m2": 2.89, "asymmetry": 0.05, "isotope": "2H", "quadrupole_coupling_size_MHz": 0.2, "highest_NQR_line_MHz": 0.152}, "H5": {"Vzz_1e21_V_per_m2": 2.86, "asymmetry": 0.07, "isotope": "2H", "quadrupole_coupling_size_MHz": 0.198, "highest_NQR_line_MHz": 0.151}, "H6": {"Vzz_1e21_V_per_m2": 2.88, "asymmetry": 0.05, "isotope": "2H", "quadrupole_coupling_size_MHz": 0.199, "highest_NQR_line_MHz": 0.152}, "H7": {"Vzz_1e21_V_per_m2": 2.83, "asymmetry": 0.09, "isotope": "2H", "quadrupole_coupling_size_MHz": 0.196, "highest_NQR_line_MHz": 0.151}, "H8": {"Vzz_1e21_V_per_m2": 3.53, "asymmetry": 0.2, "isotope": "2H", "quadrupole_coupling_size_MHz": 0.244, "highest_NQR_line_MHz": 0.195}, "H9": {"Vzz_1e21_V_per_m2": 2.93, "asymmetry": 0.1, "isotope": "2H", "quadrupole_coupling_size_MHz": 0.202, "highest_NQR_line_MHz": 0.157}, "H10": {"Vzz_1e21_V_per_m2": 2.88, "asymmetry": 0.05, "isotope": "2H", "quadrupole_coupling_size_MHz": 0.199, "highest_NQR_line_MHz": 0.152}, "H11": {"Vzz_1e21_V_per_m2": 2.9, "asymmetry": 0.04, "isotope": "2H", "quadrupole_coupling_size_MHz": 0.201, "highest_NQR_line_MHz": 0.152}, "H12": {"Vzz_1e21_V_per_m2": 2.9, "asymmetry": 0.07, "isotope": "2H", "quadrupole_coupling_size_MHz": 0.201, "highest_NQR_line_MHz": 0.154}, "O": {"Vzz_1e21_V_per_m2": -17.2, "asymmetry": 0.21, "isotope": "17O", "quadrupole_coupling_size_MHz": 10.6, "highest_NQR_line_MHz": 3.17}, "N": {"Vzz_1e21_V_per_m2": -10.3, "asymmetry": 0.21, "isotope": "14N", "quadrupole_coupling_size_MHz": 5.09, "highest_NQR_line_MHz": 4.09}, "Br": {"Vzz_1e21_V_per_m2": 72.8, "asymmetry": 0.04, "Vzz_axis": "towards a neighbouring C", "isotope": "79Br", "quadrupole_coupling_size_MHz": 544, "highest_NQR_line_MHz": 272}}}, "ground_state": {"method": "r²SCAN+rVV10", "program": "dft", "energy_above_hull_meV_per_atom": 232, "magnetic_order": "none"}, "notes_on_the_results": {"notes": ["By Löwdin's projections, Br's p orbital along the axis of Vzz holds 1.22 electrons, and the two across it 1.95 each on average. These counts move charge from anions to cations, so they compare only between sites with like neighbours, and to about 0.03 electron. In our tests such counts followed large changes of a gradient, but not always those of about 10%.", "The remaining notes are on the crystal's structure and ground state.", "Its volume ends 7% smaller than in the measured structure from which it began. The calculation leaves out thermal and zero-point expansion."]}, "run_times": {"this_property": ["r²SCAN+rVV10 single point with electric field gradients (58 atoms, 80 k-points): 16 s on 16 vCPUs (AMD EPYC).", "r²SCAN+rVV10 single point (58 atoms, 80 k-points): 34 s on 16 vCPUs (AMD EPYC).", "Together these used 13 vCPU-minutes."]}}